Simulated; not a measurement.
{"formula": "Na4CoRh3O8", "space_group": "R-3m", "property": "effective masses", "method": {"name": "r²SCAN+U without spin–orbit coupling or phonons, as the bare bands' conductivity masses, averaged over each edge's carriers at 300 K", "program": "The DFT code and BoltzTraP2 26.3.1"}, "notes": ["A carrier's mass is the harmonic mean over directions.", "The distance to the next band is the least at one k-point, among the states within 0.1 eV of the edge.", "The calculated cell is nearly 4 copies of a smaller one. That folds the bands, so the next band can be the same one, brought from another wavevector.", "The remaining notes are on the crystal's structure and ground state.", "In a compound of low-spin Fe, Co or Ni without moments, the gap in r²SCAN+U can be too wide as well as too narrow."], "caution": "Some of these results are doubtful; see the notes after them.", "values": {"electron_mass_mₑ": 1.9, "electron_masses_by_direction_mₑ": {"in the ab plane": 1.9, "along c": 1.8}, "electron_density_of_states_mass_mₑ": 3.7, "effective_density_of_conduction_states_at_300_K_per_cm3": 1.8e+20, "distance_to_the_next_conduction_band_eV": 0.21, "hole_mass_mₑ": 4.1, "hole_masses_by_direction_mₑ": {"in the ab plane": 3.6, "along c": 5.9}, "hole_density_of_states_mass_mₑ": 7.4, "effective_density_of_valence_states_at_300_K_per_cm3": 5e+20, "distance_to_the_next_valence_band_eV": 0.12}, "structure": {"cell": {"a": 6.115, "c": 15.408}, "sites": [["Na", "3a", 0, 0, 0], ["Na", "9e", 0.5, 0, 0], ["Co", "3b", 0, 0, 0.5], ["Rh", "9d", 0.5, 0, 0.5], ["O", "6c", 0, 0, 0.2345], ["O", "18h", 0.1741, 0.8259, 0.1011]], "relaxed_in": "r²SCAN+U (U = 2.3 eV on Co)", "starting_structure": "a calculated one from the Alexandria database"}, "ground_state": {"method": "r²SCAN+U", "program": "dft", "energy_above_hull_meV_per_atom": 7, "magnetic_order": "none"}, "notes_on_the_results": {"notes": ["The gap of these bands, 1.61 eV, is well under HSE06's with spin–orbit coupling, 3.02, but HSE06 can overstate the gaps of such compounds, so either may be the nearer."], "on_the_method": {"known_error": "We have no test on bands as narrow as its holes', whose masses depend strongly on the functional and the U, and whose real carriers often hop as small polarons."}}, "run_times": {"this_property": ["r²SCAN+U single point with band energies (16 atoms, 6×6×6 k-mesh, bands at 44 k-points): 18 s on 4 vCPUs (Intel Xeon).", "r²SCAN+U single point with band energies, 4 runs (16 atoms, 6×6×6 k-mesh): from 11 s (bands at 183 k-points) to 60 s (bands at 320 k-points) on 16 vCPUs (Intel Xeon), summing to 1.7 min.", "BoltzTraP2, band interpolation and Boltzmann transport (16 atoms, 7 bands, 261 irreducible k-points): 7 s on 4 vCPUs (Intel Xeon).", "Together these used 29 vCPU-minutes."]}}